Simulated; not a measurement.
{"series": "Ru(CH2CHCH2)2(cod)* → Ru(cyclo[CCH2CH2CHCHCH2CH2CH])(CH2CHCH2)2* + H* (cod is 1,5-cyclooctadiene, C8H12) on Ru(0001)", "what_changes": "the layer that covers the face", "about": "These values are gathered from the members' own records, and the series may have further members that aren't given here. A pair of members is compared in the methods that have both. The methods disagree on it if two put it in opposite orders, each by more than any stated margin, and it's otherwise too close to tell if one is within that margin. Signs are counted likewise. A percentage is null where the mean size is within the margin. Agreement between methods doesn't show that they're right.", "quantities": [{"quantity": "the top above the free molecule, in eV", "methods_and_checks": ["Plane-wave PAW DFT. rev-vdW-DF2 made the structures and vibrations, from starts that learned potentials proposed, and r²SCAN+rVV10, optB88-vdW and RPBE are single points on those structures. optB88-vdW is close kin to rev-vdW-DF2, so their agreement shows little. RPBE has no dispersion, so it binds large fragments too weakly, to the slab and to each other. A star marks what is adsorbed. Energies are electronic, with no zero-point energy unless they say so. PET-MAD ran with D3 dispersion. A covered cell keeps its whole layer, and no barrier to getting through that is counted. Against 15 barriers of small molecules on Ru, Rh, Ir and NiAl, derived from measurements (three are those of functionals that match molecular beams, one of them RPBE), the mean absolute error was 0.41 eV (46% of the mean size) in rev-vdW-DF2, 0.50 (55%) in r²SCAN+rVV10, 0.35 (39%) in optB88-vdW and 0.16 (18%) in RPBE. On average rev-vdW-DF2 put the 7 from the gas 0.56 eV (77%) too low, the 5 splittings on the surface 0.29 eV (31%) too low and the 3 recombinations 0.28 eV (22%) too high. In rev-vdW-DF2, 29 differences between them of over 0.2 eV (0.87 on average) were 58% off, and 86% had the right sign. So rev-vdW-DF2 missed our pass mark (0.2 eV and 25%, with differences under 50% off and 85% right in sign). RPBE met it. Trends between faces are barely tested. No measured case had a halogen, a precursor or a large ligand, or was on Mo or a silicide. That check is of clean faces. Among spectators only two values were checked, water's binding among O on Ru and CO's barrier to burning among O on Rh (with 0.44 of a layer, against the measured 0.5), and the mean absolute error was 0.18 eV (20% of the mean size) in rev-vdW-DF2, 0.33 (37%) in r²SCAN+rVV10, 0.18 (21%) in optB88-vdW and 0.27 (30%) in RPBE. These are too few for a pass."], "members": [{"member": "none", "rev-vdW-DF2": -0.77, "r²SCAN+rVV10": -1.22, "optB88-vdW": -0.61, "RPBE": 1.68}, {"member": "CH2CHCH2*, 3 in the cell, or 1.9 a nm²", "note": "Its own record lists doubts.", "rev-vdW-DF2": 0.02, "r²SCAN+rVV10": -0.36, "optB88-vdW": 0.05, "RPBE": 3.09}, {"member": "CO*, 12 in the cell, or 7.5 a nm²", "note": "Its own record lists doubts.", "rev-vdW-DF2": -0.16, "r²SCAN+rVV10": -0.43, "optB88-vdW": 0.12, "RPBE": 4.1}, {"member": "NH*, 12 in the cell, or 7.5 a nm²", "note": "Its own record lists doubts. ", "rev-vdW-DF2": 0.47, "r²SCAN+rVV10": 0.13, "optB88-vdW": 0.41, "RPBE": 2.77}, {"member": "O*, 12 in the cell, or 7.5 a nm²", "note": "Its own record lists doubts.", "rev-vdW-DF2": -0.11, "r²SCAN+rVV10": -0.44, "optB88-vdW": -0.19, "RPBE": 2.26}, {"member": "H*, 16 in the cell, or 10.1 a nm²", "note": "Its own record lists doubts.", "rev-vdW-DF2": -0.07, "r²SCAN+rVV10": -0.46, "optB88-vdW": 0.02, "RPBE": 2.46}], "agreement": {"margin": 0.05, "all methods but RPBE": {"on_each_member's_sign": {"agree": 3, "disagree": 1, "too_close_to_tell": 2}, "on_each_pair's_order": {"agree": 10, "disagree": 2, "too_close_to_tell": 3}}, "all methods": {"on_each_member's_sign": {"agree": 1, "disagree": 5}, "on_each_pair's_order": {"agree": 8, "disagree": 4, "too_close_to_tell": 3}}, "r²SCAN+rVV10 against rev-vdW-DF2": {"on_each_member's_sign": {"agree": 5, "disagree": 0, "too_close_to_tell": 1}, "on_each_pair's_order": {"agree": 12, "disagree": 0, "too_close_to_tell": 3}, "mean_difference": -0.36, "mean_absolute_difference_as_percent_of_the_mean_size": 135.0, "mean_absolute_difference_in_changes_between_members_as_percent_of_their_mean_size": 16.5}, "optB88-vdW against rev-vdW-DF2": {"on_each_member's_sign": {"agree": 3, "disagree": 1, "too_close_to_tell": 2}, "on_each_pair's_order": {"agree": 10, "disagree": 2, "too_close_to_tell": 3}, "mean_difference": 0.07, "mean_absolute_difference_as_percent_of_the_mean_size": 43.8, "mean_absolute_difference_in_changes_between_members_as_percent_of_their_mean_size": 37.2}, "RPBE against rev-vdW-DF2": {"on_each_member's_sign": {"agree": 1, "disagree": 4, "too_close_to_tell": 1}, "on_each_pair's_order": {"agree": 9, "disagree": 4, "too_close_to_tell": 2}, "mean_difference": 2.83, "mean_absolute_difference_as_percent_of_the_mean_size": 1061.2, "mean_absolute_difference_in_changes_between_members_as_percent_of_their_mean_size": 176.7}}}]}